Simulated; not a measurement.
{"material": "amorphous SiO₂/largely crystalline HfO₂ with an oxide layer of Pr, at 10.9×10¹⁴ cations/cm²", "family": "thinner and thicker dipole layers between amorphous silica and largely crystalline hafnia", "design": {"dopant": "Pr", "codopant": null, "share": 50, "cations": 12}, "added_cations_1e14_per_cm2": {"Pr": 10.88}, "method": "Learned potentials made this structure. NEP89 quenched the two films, and PET-MAD relaxed them, and then, with every mass set to 25 u, melted the middle of the stack at 5000 K, held it at 3200 K for 4.5 ps, cooled it to 1400 K in 9 ps and then to 100 K, and relaxed it. r²SCAN in our DFT code at 500 eV (PAW, Γ point, dipole correction) then relaxed it for up to 12 steps, towards 0.12 eV/Å. Atoms tagged 0 stayed where the potentials put them, and those tagged 2 moved as one body. The undoped stacks' and crystalline oxides' values were calculated beforehand in our DFT code, with the same PAW files. A threshold shift is the vacuum step of a blank, which is the same stack with a layer of HfO₂, less this stack's. The learned potential is poor for open 4f shells, so it melted La in place of Pr, and only the DFT relaxation tells the two apart. There Pr is trivalent, with its 4f electrons held in the core, so their levels are left out of the gap. The blank's layer has as many cations as this one. What HSE06 adds to the blank is taken from a blank with eight. No cell was tested for whether bonds still join the silica to the hafnia.", "check_against_measurements": "At this dose the method failed its check. With La, Al and Y, mean shifts from the blank were 0.37 V off, where predicting no shift gives 0.29, though the three came out in the measured order. From the stack with no layer, which wasn't the check's zero, they were 0.20 V off. The measured values were interpolated or scaled from other doses, and the other elements and quantities are unchecked at this one. No measured shift was compared for Pr.", "limits": "There is no silicon channel, gate metal or fixed charge, and the layer was put at the interface by hand. The potentials have no explicit long-range electrostatics. PET-MAD's energies favour large dipoles more than r²SCAN's do, so it probably exaggerates differences between layers. The slab's free faces can set its gap. The melt's height is fixed by an assumed volume for each oxide, which the added thickness mostly repeats.", "note": "This is one small glass. Its step scatters from glass to glass by 0.6 to 1.2 V, depending on the layer, so only the mean of many is a prediction. A state's shares are as our DFT code divides it among the atoms, and another division would give other shares.", "caution": "Some of these results are doubtful; see the notes after them.", "zero_of_the_shifts": "The blank only adds HfO₂ to HfO₂, which should shift nothing, yet its vacuum step lies 0.41 ± 0.05 V from that of the stack with no layer, for an unknown cause. So the zero of these shifts is unsure by about that much, and those from the blank were mostly more negative than the measured ones.", "threshold_shift_of_all_cells_V": {"mean": -0.858, "standard_error": 0.08, "cells": 127, "mean_from_the_stack_with_no_layer": -0.445}, "r2SCAN": {"vacuum_step_hafnia_less_silica_eV": -1.178, "slab_gap_eV": 3.324, "highest_filled_state_shares": {"O": 0.94, "Si": 0.0, "Hf": 0.0, "Pr": 0.05}, "lowest_empty_state_shares": {"O": 0.4, "Si": 0.0, "Hf": 0.6, "Pr": 0.0}, "threshold_shift_V": -0.577, "largest_force_left_eV_per_angstrom": 0.107, "dopants": {"Pr": {"effective_coordination_number": 5.36, "oxygen_bond_angstrom": 2.425, "share_of_its_oxygens_on_Si": 0.24, "share_of_its_oxygens_on_Hf": 0.63}}, "Si_O_Si_bridges": 45, "oxygens_on_one_Si": 6, "O_O_bonds": 0}, "structure_from_the_learned_potentials": {"cell_angstrom": [10.5, 10.5, 31.0], "elements": "O Si O Si O O O O O O Si O Si O O O O Si O Si O O O Si O O Si O O O O Si Si Si O O Si O Si O O O O O O O Si Si Si O Si O Si Si O Si O O O O Si O Si Si O O O O O O Si O O Hf O O Hf Hf Hf Hf O Hf O O Hf O Hf Hf Hf Hf O Hf O O O Hf O O Hf Hf O O O O O O O O O O O Hf Hf O O O O O Hf O Hf Hf O Hf Hf O O O Hf O O O O O O O Hf O O O O O O O O Pr O O O Pr Pr Pr O O O Pr O Pr Pr Pr O O Pr O O O O Pr O O O Pr O Pr", "tags": "011100111010010010100100011001100000111000110001110100000111101111111011211212222112122221111221122112222122121211212221211211122221121111121211111111111111111111111111111111", "positions_angstrom": [[3.092, 1.121, 7.636], [0.832, 9.242, 10.436], [5.454, 5.89, 9.724], [6.765, 8.931, 11.187], [2.183, 6.984, 5.845], [3.866, 6.94, 7.885], [1.76, 2.206, 9.653], [10.129, 8.355, 9.739], [3.33, 0.902, 11.239], [9.058, 6.115, 8.554], [4.565, 0.529, 12.174], [5.565, 9.463, 7.478], [1.804, 0.98, 8.601], [0.032, 5.821, 10.508], [3.583, 2.873, 5.822], [0.832, 9.074, 6.483], [9.191, 3.483, 10.558], [8.568, 6.41, 7.044], [1.762, 10.052, 9.392], [7.041, 9.083, 8.039], [3.903, 4.361, 8.119], [5.819, 4.67, 12.004], [1.005, 6.893, 8.156], [4.42, 4.039, 6.605], [9.868, 6.897, 6.154], [6.427, 7.446, 11.783], [5.437, 3.246, 11.284], [9.535, 0.22, 5.475], [8.294, 2.97, 8.104], [1.739, 5.877, 12.561], [5.539, 9.915, 11.543], [8.001, 0.454, 6.008], [0.483, 0.132, 6.21], [3.167, 1.306, 6.031], [6.786, 10.088, 5.27], [8.024, 4.979, 6.421], [2.619, 6.846, 11.595], [8.971, 1.17, 13.007], [9.328, 4.964, 11.171], [7.524, 7.674, 7.285], [7.779, 2.079, 5.829], [0.487, 0.898, 7.657], [7.005, 8.848, 9.613], [9.734, 4.884, 12.753], [7.997, 10.326, 7.537], [5.934, 3.531, 6.811], [3.774, 6.914, 6.241], [8.116, 2.612, 9.705], [2.583, 2.367, 11.05], [4.068, 0.012, 13.602], [7.532, 3.424, 6.753], [3.919, 7.251, 12.393], [3.947, 5.738, 8.992], [5.308, 9.598, 5.88], [4.627, 8.132, 5.529], [0.841, 7.464, 6.632], [4.285, 0.281, 5.463], [6.566, 2.948, 10.146], [3.911, 3.332, 10.78], [8.433, 1.106, 10.269], [9.022, 0.362, 11.62], [4.343, 5.45, 5.777], [10.331, 6.817, 9.259], [6.332, 5.947, 11.084], [7.914, 5.683, 10.913], [1.755, 8.192, 11.22], [1.703, 2.761, 12.3], [2.899, 6.012, 10.186], [8.097, 9.508, 11.908], [1.712, 0.873, 5.398], [0.423, 5.849, 13.509], [5.465, 1.961, 12.355], [3.832, 3.111, 23.723], [9.141, 10.145, 21.631], [8.588, 2.593, 15.742], [9.032, 8.358, 25.678], [1.788, 8.299, 19.734], [10.329, 3.107, 25.306], [2.418, 8.359, 24.205], [5.081, 3.107, 25.308], [6.552, 10.107, 23.916], [8.866, 2.067, 17.721], [1.194, 8.768, 17.94], [9.081, 6.606, 23.72], [1.421, 1.261, 20.235], [9.032, 1.36, 25.678], [10.329, 6.606, 25.306], [10.33, 10.106, 25.307], [7.666, 1.357, 24.202], [6.593, 1.476, 20.313], [5.16, 8.459, 21.829], [3.859, 3.042, 21.534], [0.176, 1.794, 18.768], [9.081, 10.106, 23.721], [3.783, 8.36, 25.681], [7.051, 4.898, 20.016], [4.589, 1.408, 16.025], [3.782, 4.864, 25.682], [2.416, 4.86, 24.206], [3.96, 6.749, 21.576], [3.53, 6.564, 15.428], [0.973, 4.857, 25.728], [3.782, 1.36, 25.68], [9.032, 4.859, 25.679], [1.304, 6.609, 23.917], [9.405, 7.628, 16.377], [9.083, 3.107, 23.72], [6.226, 8.356, 25.726], [0.132, 4.298, 21.033], [6.554, 3.107, 23.917], [1.172, 9.886, 15.008], [5.08, 10.106, 25.307], [2.97, 0.379, 15.264], [8.022, 8.438, 22.074], [6.225, 1.357, 25.729], [8.022, 4.758, 21.994], [1.303, 3.107, 23.919], [1.304, 10.109, 23.918], [7.667, 4.857, 24.202], [7.843, 1.344, 22.03], [2.416, 1.358, 24.206], [6.637, 8.294, 20.415], [2.68, 10.214, 19.978], [7.666, 8.358, 24.203], [4.051, 10.168, 21.547], [3.103, 4.912, 21.98], [7.967, 10.086, 20.018], [3.832, 10.108, 23.722], [5.08, 6.606, 25.306], [6.553, 6.607, 23.915], [3.832, 6.61, 23.722], [3.427, 7.161, 19.652], [10.402, 1.321, 21.566], [0.974, 8.358, 25.73], [0.052, 9.105, 20.671], [5.574, 3.428, 20.453], [9.263, 3.077, 21.633], [5.714, 6.274, 20.666], [2.591, 2.833, 19.974], [0.974, 1.356, 25.73], [0.639, 6.647, 19.578], [6.225, 4.856, 25.728], [2.562, 8.282, 21.966], [2.612, 1.334, 22.075], [2.0, 2.169, 15.267], [9.843, 6.524, 21.493], [5.448, 10.232, 19.969], [8.148, 6.768, 19.925], [9.465, 4.078, 17.716], [5.794, 10.169, 17.288], [3.422, 4.14, 15.381], [4.8, 6.443, 17.618], [0.04, 10.319, 11.368], [8.16, 2.988, 19.946], [0.797, 4.916, 14.789], [6.52, 1.981, 14.758], [5.107, 1.382, 21.79], [0.153, 2.639, 14.059], [1.521, 7.769, 15.841], [9.307, 8.643, 18.333], [6.335, 8.195, 18.446], [2.963, 4.777, 17.461], [9.049, 9.37, 14.853], [8.969, 0.064, 17.023], [6.793, 9.954, 15.102], [3.761, 9.236, 16.184], [6.63, 5.053, 18.106], [1.031, 4.409, 18.72], [5.868, 4.027, 15.261], [10.411, 7.311, 13.883], [6.338, 6.898, 15.825], [5.048, 7.952, 14.298], [6.918, 1.576, 18.246], [7.913, 5.257, 16.193]]}, "structure_after_r2SCAN": {"cell_angstrom": [10.5, 10.5, 31.0], "elements": "O Si O Si O O O O O O Si O Si O O O O Si O Si O O O Si O O Si O O O O Si Si Si O O Si O Si O O O O O O O Si Si Si O Si O Si Si O Si O O O O Si O Si Si O O O O O O Si O O Hf O O Hf Hf Hf Hf O Hf O O Hf O Hf Hf Hf Hf O Hf O O O Hf O O Hf Hf O O O O O O O O O O O Hf Hf O O O O O Hf O Hf Hf O Hf Hf O O O Hf O O O O O O O Hf O O O O O O O O Pr O O O Pr Pr Pr O O O Pr O Pr Pr Pr O O Pr O O O O Pr O O O Pr O Pr", "tags": "011100111010010010100100011001100000111000110001110100000111101111111011211212222112122221111221122112222122121211212221211211122221121111121211111111111111111111111111111111", "positions_angstrom": [[3.092, 1.121, 7.636], [0.87, 9.231, 10.431], [5.446, 5.92, 9.732], [6.841, 8.944, 11.182], [2.183, 6.984, 5.845], [3.866, 6.94, 7.885], [1.759, 2.216, 9.634], [10.149, 8.364, 9.736], [3.406, 0.902, 11.12], [9.058, 6.115, 8.554], [4.598, 0.52, 12.102], [5.565, 9.463, 7.478], [1.804, 0.98, 8.601], [0.02, 5.837, 10.512], [3.583, 2.873, 5.822], [0.832, 9.074, 6.483], [9.206, 3.495, 10.542], [8.568, 6.41, 7.044], [1.781, 10.042, 9.37], [7.041, 9.083, 8.039], [3.903, 4.361, 8.119], [5.818, 4.668, 11.997], [1.005, 6.893, 8.156], [4.42, 4.039, 6.605], [9.868, 6.897, 6.154], [6.5, 7.473, 11.805], [5.455, 3.253, 11.261], [9.535, 0.22, 5.475], [8.294, 2.97, 8.104], [1.792, 5.828, 12.512], [5.614, 9.936, 11.492], [8.001, 0.454, 6.008], [0.483, 0.132, 6.21], [3.167, 1.306, 6.031], [6.786, 10.088, 5.27], [8.024, 4.979, 6.421], [2.654, 6.809, 11.542], [9.027, 1.224, 12.967], [9.316, 4.973, 11.161], [7.524, 7.674, 7.285], [7.779, 2.079, 5.829], [0.487, 0.898, 7.657], [7.053, 8.837, 9.606], [9.746, 4.88, 12.741], [7.997, 10.326, 7.537], [5.934, 3.531, 6.811], [3.774, 6.914, 6.241], [8.137, 2.614, 9.702], [2.629, 2.362, 11.005], [4.056, -0.057, 13.485], [7.532, 3.424, 6.753], [4.022, 7.169, 12.236], [3.947, 5.738, 8.992], [5.308, 9.598, 5.88], [4.627, 8.132, 5.529], [0.841, 7.464, 6.632], [4.285, 0.281, 5.463], [6.587, 2.941, 10.136], [3.94, 3.346, 10.738], [8.475, 1.106, 10.247], [9.087, 0.386, 11.596], [4.343, 5.45, 5.777], [10.329, 6.824, 9.259], [6.311, 5.971, 11.104], [7.893, 5.671, 10.918], [1.793, 8.174, 11.208], [1.786, 2.722, 12.283], [2.849, 5.968, 10.132], [8.174, 9.524, 11.895], [1.712, 0.873, 5.398], [0.47, 5.84, 13.446], [5.477, 1.962, 12.337], [4.076, 3.072, 23.48], [9.351, 10.077, 21.394], [8.791, 2.554, 15.577], [9.276, 8.319, 25.435], [1.95, 8.239, 19.526], [10.573, 3.068, 25.063], [2.662, 8.32, 23.962], [5.325, 3.068, 25.065], [6.797, 10.068, 23.673], [9.03, 2.061, 17.573], [1.292, 8.711, 17.763], [9.325, 6.567, 23.477], [1.646, 1.281, 19.987], [9.276, 1.321, 25.435], [10.573, 6.567, 25.063], [10.574, 10.067, 25.064], [7.91, 1.318, 23.959], [6.78, 1.411, 20.101], [5.36, 8.423, 21.619], [4.08, 3.018, 21.292], [0.39, 1.784, 18.511], [9.325, 10.067, 23.478], [4.027, 8.321, 25.438], [7.239, 4.847, 19.748], [4.773, 1.418, 15.777], [4.027, 4.825, 25.439], [2.661, 4.821, 23.963], [4.175, 6.721, 21.327], [3.659, 6.536, 15.282], [1.217, 4.818, 25.485], [4.027, 1.321, 25.438], [9.276, 4.82, 25.436], [1.548, 6.57, 23.674], [9.533, 7.493, 16.195], [9.327, 3.068, 23.477], [6.47, 8.317, 25.483], [0.344, 4.196, 20.778], [6.798, 3.068, 23.674], [1.291, 9.88, 14.901], [5.324, 10.067, 25.064], [3.083, 0.37, 15.206], [8.211, 8.382, 21.837], [6.469, 1.318, 25.486], [8.252, 4.709, 21.737], [1.547, 3.068, 23.676], [1.548, 10.07, 23.675], [7.911, 4.818, 23.96], [8.052, 1.297, 21.808], [2.66, 1.32, 23.964], [6.823, 8.252, 20.197], [2.815, 10.184, 19.748], [7.91, 8.319, 23.96], [4.229, 10.116, 21.294], [3.332, 4.881, 21.753], [8.167, 10.061, 19.8], [4.076, 10.07, 23.48], [5.324, 6.568, 25.063], [6.797, 6.568, 23.673], [4.076, 6.571, 23.479], [3.687, 7.237, 19.411], [10.598, 1.241, 21.28], [1.218, 8.319, 25.487], [0.183, 8.891, 20.494], [5.802, 3.389, 20.258], [9.461, 3.014, 21.39], [5.934, 6.233, 20.45], [2.818, 2.836, 19.72], [1.218, 1.318, 25.487], [0.934, 6.52, 19.365], [6.469, 4.817, 25.485], [2.779, 8.255, 21.738], [2.816, 1.32, 21.829], [2.146, 2.174, 15.268], [10.005, 6.442, 21.222], [5.627, 10.165, 19.748], [8.357, 6.719, 19.661], [9.569, 4.063, 17.574], [6.038, 10.154, 17.061], [3.723, 4.022, 15.314], [4.958, 6.506, 17.383], [0.099, 10.329, 11.361], [8.357, 2.899, 19.702], [0.806, 4.939, 14.756], [6.782, 1.897, 14.549], [5.298, 1.329, 21.553], [0.28, 2.656, 14.062], [1.638, 7.716, 15.688], [9.421, 8.546, 18.15], [6.614, 8.189, 18.219], [3.22, 4.776, 17.34], [9.18, 9.286, 14.735], [9.027, -0.022, 16.849], [6.892, 9.936, 14.866], [3.92, 9.21, 16.091], [6.737, 5.05, 17.883], [1.231, 4.35, 18.489], [6.096, 3.987, 15.098], [10.518, 7.341, 13.742], [6.5, 6.943, 15.581], [5.106, 8.001, 14.161], [7.055, 1.56, 18.037], [8.037, 5.229, 15.981]]}, "notes_on_the_results": {"known_limit": "Where our DFT code holds a lanthanide's 4f shell in the core, it uses pslibrary's PAW files with an added f projector. That projector was set by agreement with VASP, so a repeat in VASP isn't wholly independent. "}, "run_times": ["melt and quench of 2 cells with the learned potential PET-MAD, 64 runs (174 atoms): 2,315 to 6,805 s each on 4 vCPUs (AMD EPYC, Intel Xeon).", "r²SCAN relaxation in our DFT code, 128 runs (174 atoms): 188 to 1,014 s each on 16 vCPUs (AMD EPYC, Intel Xeon).", "HSE06 single point in our DFT code, 4 runs (174 atoms): 614 to 946 s each on 16 vCPUs (AMD EPYC, Intel Xeon)."]}